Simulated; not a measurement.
{"step": "SiI3CH2CHCH2* → CH2CHCH2* + SiI3*", "face": "NiSi(010)", "about": "Part of a network of reactions for the thermal atomic layer deposition of NiSi on itself. The slab was cut from the crystal at rev-vdW-DF2's lattice (a = 5.156, b = 3.364, c = 5.600 Å), and is 6.7 Å thick, with its lowest 40% of atoms held and Ni and Si outermost. In rev-vdW-DF2 its surface energy is 16% above that of the lowest face that was tried, (111), at chemical potentials midway between those of the film's equilibria with its two neighbouring solids. In rev-vdW-DF2's tests of this slab with Cl, CO and an adatom, a finer k-mesh than the energies' moved an energy of adsorption by up to 0.01 eV (0.9%), a wider cell (where the site was the same) by 0.05 eV (3.9%), and more held layers by 0.03 eV (2.3%), where the percentages are of those energies' mean size. Large adsorbates in the wide cell also shift the top atoms sideways, by up to 0.5 Å, which those tests don't cover. ", "method": "Plane-wave PAW DFT in our DFT code. rev-vdW-DF2 made the structures and vibrations, from starts that learned potentials proposed, and r²SCAN+rVV10, optB88-vdW and RPBE are single points on those structures. optB88-vdW is close kin to rev-vdW-DF2, so their agreement shows little, and RPBE has no dispersion, so it binds large fragments too weakly. A star marks what is adsorbed. Each fragment is alone in its cell on a clean face, where a film that grows is crowded and rough. Energies are electronic, with no zero-point energy unless they say so. The slab is Ni40Si40, with its lowest 32 atoms held, in a cell of 1.16 nm² by 25 Å, with a dipole correction. Its k-mesh is 2×2 shifted for structures and 3×3 shifted for energies, which are extrapolated from a Gaussian smearing of 0.2 eV. Each energy had a search for lower electronic states. rev-vdW-DF2's also tested for a magnet, and the other methods have spin only where it found one. Wavenumbers are with the slab held still, so by the reduced mass the stretch of a bond to one of its atoms is too low, by up to about half where that atom is much the lighter. Reactants and products are each at their lowest found, and apart, from runs that aren't among those timed here. For a metal complex that any cycle doses, a whole silane, H2, O2, O3 and N2O, that is only among the forms in which it lands from the gas. Free molecules and solids were relaxed in rev-vdW-DF2 too, in cells and meshes of their own, and each method has one cutoff for them and the slab. Atoms count as bonded within 1.22 times the sum of their covalent radii plus 0.1 Å, and hollows of different stacking aren't told apart.", "search": "The learned potential PET-MAD began 18 scans and 40 guesses with the bonds half made, and refined the lowest, which it also tried at 24 other places. Another learned potential climbed from 32 copies of the lowest tops. DFT tried 2 of the lowest paths, and a lower one may exist. Moves between sites and conformers are taken to be faster than the step. One calculator jumped between all these structures, which is the likely cause of any warning on its trajectory's energy.", "known_errors": ["Against 15 barriers of small molecules on Ru, Rh, Ir and NiAl, derived from measurements (three are those of functionals that match molecular beams, one of them RPBE), the mean absolute error was 0.41 eV (46% of the mean size) in rev-vdW-DF2, 0.50 (55%) in r²SCAN+rVV10, 0.35 (39%) in optB88-vdW and 0.16 (18%) in RPBE. On average rev-vdW-DF2 put the 7 from the gas 0.56 eV (77%) too low, the 5 splittings on the surface 0.29 eV (31%) too low and the 3 recombinations 0.28 eV (22%) too high. In rev-vdW-DF2, 29 differences between them of over 0.2 eV (0.87 on average) were 58% off, and 86% had the right sign. So rev-vdW-DF2 missed our pass mark (0.2 eV and 25%, with differences under 50% off and 85% right in sign). RPBE met it. Trends between faces are barely tested. No measured case had a halogen, a precursor or a large ligand, or was on Mo or a silicide.", "A random 162 steps were searched again on PET-MAD alone, about three times as hard and from another seed. In rev-vdW-DF2 its top was over 0.1 eV lower (about 14% of a typical barrier) in 24, and that much higher in 11. Only 10 of the lower ones were converged saddles that lead to the products, and those were at most 0.5 eV lower.", "As a test of the program alone, VASP made r²SCAN+rVV10 single points on the same structures for 1099 steps of smaller fragments without spin. Its barriers differed from our DFT code's by a mean 0.004 eV (0.6% of their mean size), and by at most 0.03."], "outcome": "On the lowest proposed path DFT couldn't converge this step's saddle, so the barrier is only an estimate, which may be too high or too low. The top is no stationary point: DFT relaxed it with its reacting coordinates held where PET-MAD's path was highest, and with springs on any other bond within the adsorbate that was about to part. ", "in_rev-vdW-DF2": {"apart": {"SiI3CH2CHCH2*": "C to 1 Si (×2); I to 1 Ni (×2)", "CH2CHCH2*": "C to 1 Si (×3)", "SiI3*": "I to 1 Ni (×2); Si to 1 Si; I to 1 Ni and 2 Si"}, "at_the_top": {"bonds_to_the_slab_Å": {"C1–Si(s)": [1.92], "C4–Si(s)": [2.14], "Si9–Ni(s)": [2.21], "I10–Ni(s)": [2.75], "I11–Si(s)": [2.61]}, "own_bonds_Å": {"C1–C4": 1.51, "C4–C6": 1.39, "Si9–I10": 2.69, "Si9–I11": 2.87, "Si9–I12": 2.55}, "bader_charge_e": -1.15, "bader_charges_e": {"C1": -0.63, "C4": -0.33, "C6": -0.11, "Si9": 0.8, "I10": -0.33, "I11": -0.36, "I12": -0.41}, "work_function_eV": {"clean": 5.01, "with_it": 4.77}, "d_band_centre_of_the_bonded_atoms_when_clean_eV": -1.77, "largest_move_of_a_slab_atom_Å": 0.45, "wavenumbers_cm-1": "194i 22 30 40 52 56 64 70 93 107 133 168 191 224 243 297 336 351 556 591 698 798 855 874 1006 1097 1141 1193 1336 1372 1445 2682 2912 2986 3034 3152"}}, "notes": ["SiI3CH2CHCH2* is taken as it lands from the gas, with no full bond from its Si to the slab. A form with one may be much lower, and may be the one in which it lands on another face."], "run_times": ["a search for a fragment's poses with the learned potential PET-MAD (92 atoms): 948 s on 16 vCPUs (AMD EPYC).", "a search for a step's saddles with the learned potential PET-MAD (92 atoms): 2,665 s on 16 vCPUs (AMD EPYC).", "rev-vdW-DF2 search for a saddle and its ends in our DFT code, with the learned potential PET-MAD choosing the steps, 2 runs (92 atoms): 588 to 3,582 s each on 16 vCPUs (AMD EPYC, Intel Xeon).", "rev-vdW-DF2 relaxation of a slab in our DFT code (80 atoms): 40 s on 16 vCPUs (Intel Xeon).", "rev-vdW-DF2 single point on a slab in our DFT code, with a search for lower electronic states, 3 runs (80 to 92 atoms): 38 to 892 s each on 16 vCPUs (Intel Xeon).", "r²SCAN+rVV10 single point on a slab in our DFT code, with a search for lower electronic states, 2 runs (80 to 92 atoms): 325 to 477 s each on 16 vCPUs (Intel Xeon).", "optB88-vdW single point on a slab in our DFT code, with a search for lower electronic states, 2 runs (80 to 92 atoms): 35 to 47 s each on 16 vCPUs (AMD EPYC).", "RPBE single point on a slab in our DFT code, with a search for lower electronic states, 2 runs (80 to 92 atoms): 28 to 64 s each on 16 vCPUs (AMD EPYC, Intel Xeon).", "searches for saddles and their ends with a learned potential, and not DFT (92 atoms): 39 s on one shared H100.", "rev-vdW-DF2 force constants of an adsorbate by finite differences in our DFT code, 2 runs (92 atoms): 1,367 to 1,552 s each on 16 vCPUs (Intel Xeon)."]}